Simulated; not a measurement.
{"formula": "BiB3O6", "space_group": "P2_1/c", "property": "point defect", "of": {"defect": "interstitial H"}, "method": {"name": "r²SCAN supercell at one k-point, searched from several starting structures in PBEsol, corrected for its size, and set against HSE06's band edges", "program": "VASP 6.6.1, with our DFT code for the band edges and the permittivity, and pydefect 0.10.1 for the correction", "known_error": "Hydrogen's levels were 0.07 eV from measured ones on average in eight semiconductors, though in wide gaps it came out deep where a shallow state is also seen; formation energies were 0.5 eV off for Schottky and Frenkel pairs, nearly all in halides, and a like calculation of neutral oxygen vacancies was 0.8 eV off."}, "notes": ["Charges from +1 to −1 were calculated, in a supercell of 120 atoms whose images lie 8.5 Å apart. There, at one mean-value k-point, away from Γ, VASP relaxed eleven defect structures with PBEsol, and then, with r²SCAN, the best at each charge that the defect held. A relaxation stops, often at its first step in the second functional, once it is predicted to gain under 4 meV more in the first or 8 meV in the second, and that gain is counted. One that runs out of steps may have up to 50 meV left. The size correction (after Kumagai and Oba) uses a static permittivity of 11 to 26 by axis.", "Only its likeliest places were calculated, so a lower one may have been missed. Only the nearest neighbours are listed, so longer bonds may be left out. In such a compound of Bi, HSE06's gap may be too wide as well as too narrow, and the levels' depths err with it. The edges' error also passes into the formation energies of charged states, and of those with a shallow or localised carrier.", "The remaining notes are on the crystal's structure and ground state.", "With spin–orbit coupling a gap in r²SCAN is usually too narrow, so it needn't be nearer the real one than the gap without."], "caution": "Some of these results are doubtful; see the notes after them.", "structure": {"cell": {"a": 4.263, "b": 11.713, "c": 7.278, "beta": 91.02}, "sites": [["Bi", "4e", 0.1609, 0.1149, 0.3695], ["B", "4e", 0.2, 0.0926, 0.8687], ["B", "4e", 0.3105, 0.6253, 0.4348], ["B", "4e", 0.319, 0.6614, 0.7941], ["O", "4e", 0.1481, 0.6266, 0.6173], ["O", "4e", 0.1929, 0.5296, 0.3215], ["O", "4e", 0.2117, 0.7223, 0.3246], ["O", "4e", 0.2288, 0.5795, 0.9389], ["O", "4e", 0.3441, 0.1581, 0.7258], ["O", "4e", 0.3559, 0.1162, 0.0411]], "relaxed_in": "r²SCAN", "starting_structure": "a calculated one from the Materials Project"}, "values": {"host_band_gap_eV": 4.93, "stable_charges": [1, -1], "transition_levels": [{"charges": "+1/-1", "above_valence_band_eV": 3.82, "below_conduction_band_eV": 1.11}], "formation_energy_with_fermi_level_at_valence_band_top_eV": {"+1": -1.7, "0": 2.4, "-1": 5.95}, "formation_energy_with_fermi_level_in_mid_gap_eV": 0.76, "growth_for_these_energies": {"favours_the_defect": "most", "chemical_potentials_from_elements_at_0_K_eV": {"H": -0.71}, "in_equilibrium_with": ["H₂ gas at 1000 K and 1 bar"]}, "capture_of_a_carrier": {"charge_before": -1, "captures": "hole", "zero_phonon_line_eV": 3.55, "relaxation_energy_eV": 2.15, "mean_phonon_energy_meV": 63, "huang_rhys_factor": 34.0, "classical_barrier_to_nonradiative_capture_eV": 0.23, "emission_peak_if_radiative_eV": 1.4, "emission_width_at_300_K_eV": 0.95}}, "ground_state": {"method": "r²SCAN", "program": "our DFT code", "energy_above_hull_meV_per_atom": 0, "magnetic_order": "none"}, "notes_on_the_results": {"notes": ["Aligned by the mean electrostatic potential, HSE06's valence-band top lies 0.72 eV below r²SCAN's, and its conduction-band bottom 0.23 eV above r²SCAN's, whose gap is 3.98 eV with the supercell's settings. These values leave out spin–orbit coupling, which narrows the ground state's gap by 0.54 eV. Unless it is said below, a deep level stays put while those edges move, so its depth changes by that edge's shift.", "The level (+1/−1) takes more than one electron at once (negative U), and there the charge 0 lies 0.27 eV higher.", "At a charge of +1, it has 1 O at 0.99 Å. At a charge of −1, it has 1 Bi at 1.75 Å and 1 O at 2.04 Å.", "At a charge of −1 the defect can capture a hole from the valence-band top, which frees 3.55 eV. The atoms then move, by 5.1 amu^½ Å in mass-weighted distance, and give 2.15 eV to phonons, so the emission peaks at 1.40 eV. Of that relaxation, 0.34 eV is the correction for the cell's size, mostly for the ions' polarisation beyond it. The motion and its forces are only those within the cell. By the forces that set off that motion, the phonons' mean energy is 63 meV, and so the Huang–Rhys factor is 34. That makes the band 0.87 eV wide at half its height in the cold, and 0.95 eV at 300 K. The two states' parabolas cross 0.23 eV up, which is the classical barrier to capture without light. Any error in HSE06's gap passes into these energies. This capture is at the level (0/−1), 3.55 eV above the valence-band top and 1.38 eV below the conduction-band bottom. That isn't among the levels above, since the state at a charge of 0 misses being stable by 0.27 eV where it comes nearest. In that state, with one unpaired electron and 68% of the atoms' spin on one Bi, it has 1 O at 1.01 Å. Stiff modes rule the phonons' mean energy, so the Huang–Rhys factor is a lower bound. The hole is taken from its band's edge, though by this method it first traps itself in this crystal, by 0.61 eV, which would lower the zero-phonon line by as much. In our tests in GaN, this method's emission peaks were 0.15 to 0.9 eV too low.", "H₂ is taken as no richer than at 1000 K and 1 bar, and all else is at 0 K. Steam and hydrogen's other gaseous compounds are counted only as solids at 0 K, so in a crystal that hydrogen reduces easily the true formation energy is higher. With the Fermi level less than 1.70 eV above the valence-band top its energy is below zero, so it would form until it had pushed the Fermi level back.", "Another form of this crystal is 4 meV per atom lower, so this one may be unstable to a distortion that this supercell can't hold.", "The remaining notes are on the crystal's structure and ground state.", "Without spin–orbit coupling, a wide gap in r²SCAN of an oxide of Bi is typically within about 10% of the measured edge of absorption."]}, "run_times": {"this_property": ["Our DFT code, r²SCAN single point (40 atoms, 24 k-points): 19 s on 4 vCPUs (AMD EPYC).", "Our DFT code, HSE06 single point with band energies (40 atoms, 20 k-points, bands at 4 k-points): 2.9 min on 16 vCPUs (AMD EPYC).", "Our DFT code, r²SCAN single point with band energies (40 atoms, 56 k-points, bands at 4 k-points): 15 s on 16 vCPUs (AMD EPYC).", "Our DFT code, r²SCAN DFPT Γ-point phonons, permittivity and Born charges with their ground state (40 atoms, 24 k-points, further k-points of its own for the field's response): 87 s on 16 vCPUs (AMD EPYC).", "pydefect, finite-size charge corrections, 13 runs: 2 to 4 s each on 4 vCPUs, summing to 31 s.", "Its runs, timed or not, include those on the perfect crystal, and any on an element, but not those behind its hull of competing phases."]}}